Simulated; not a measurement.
{"formula": "HgZnS2", "space_group": "P-4m2", "property": "infrared spectrum", "method": {"name": "r²SCAN, from the harmonic vibrations at Γ and the Born charges", "program": "dft", "known_error": "In our tests of r²SCAN on 200 measured infrared and Raman lines of 41 crystals, half of the frequencies were within 1.6% and nine in ten within 7%, soft ones worst, but no intensity was compared with a measurement."}, "notes": ["By symmetry, the optical modes are A1, seen in Raman spectra alone; and 2B2 + 3E, seen in both Raman and infrared spectra.", "Only a few kinds of bond are examined in naming a mode's motion, so it may also stretch others.", "The lines are at their harmonic, transverse frequencies. Stability away from Γ wasn't calculated. Intensities are areas, averaged over directions and for a mole of the formula as it's written. A relative one has the largest as 100, and is null where symmetry forbids the line. Brackets give the direction of the field that is absorbed. Only the main shares of the kinetic energy are given.", "The values leave out spin–orbit coupling."], "caution": "The crystal's structure or ground state is in some doubt; see the notes after the results.", "values": {"infrared_active_lines": 5, "strongest_line_cm-1": 210, "its_intensity_km_per_mol": 746, "total_intensity_km_per_mol": 1322, "highest_polar_longitudinal_frequency_cm-1": 307, "lines": [{"frequency_cm-1": 40, "symmetry": "E (⊥ c)", "relative_intensity": 4, "raman_active": true, "kinetic_energy": "Zn 47%, Hg 34%, S 19%"}, {"frequency_cm-1": 148, "symmetry": "B2 (∥ c)", "relative_intensity": 4, "raman_active": true, "kinetic_energy": "Zn 45%, Hg 38%, S 17%"}, {"frequency_cm-1": 210, "symmetry": "E (⊥ c)", "relative_intensity": 100, "raman_active": true, "kinetic_energy": "S 80%, Zn 16%"}, {"frequency_cm-1": 238, "symmetry": "B2 (∥ c)", "relative_intensity": 53, "raman_active": true, "kinetic_energy": "S 63%, Zn 35%", "motion": "stretches Zn–S"}, {"frequency_cm-1": 287, "symmetry": "E (⊥ c)", "relative_intensity": 16, "raman_active": true, "kinetic_energy": "S 82%, Zn 17%", "motion": "stretches Zn–S"}, {"frequency_cm-1": 301, "symmetry": "A1", "relative_intensity": null, "raman_active": true, "kinetic_energy": "S 100%"}]}, "structure": {"cell": {"a": 3.963, "c": 5.744}, "sites": [["Hg", "1a", 0, 0, 0], ["Zn", "1c", 0.5, 0.5, 0.5], ["S", "2g", 0, 0.5, 0.28]], "relaxed_in": "r²SCAN", "starting_structure": "a calculated one from the Open Quantum Materials Database"}, "ground_state": {"method": "r²SCAN", "program": "dft", "energy_above_hull_meV_per_atom": 34, "magnetic_order": "none"}, "notes_on_the_results": {"notes": ["The Born charges, as means over directions and each element's atoms, are 2.64 for Hg, 2.10 for Zn and −2.37 for S.", "The remaining notes are on the crystal's structure and ground state.", "Learned potentials relaxed some other structures of this formula and put them higher, and DFT didn't calculate them, so one may still be lower.", "Without spin–orbit coupling, a narrow gap in r²SCAN of a compound of Sb, Te, Hg or Tl can be too wide as well as too narrow."]}, "run_times": {"this_property": ["r²SCAN DFPT Γ-point phonons, permittivity and Born charges with their ground state (4 atoms, 256 k-points, 864-point k-mesh for the density and further k-points of its own for the field's response): 69 s on 4 vCPUs (AMD EPYC)."]}}